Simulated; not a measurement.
{"formula": "Cs3Au2Br", "space_group": "P4/mmm", "property": "Bader charges", "method": {"name": "r²SCAN, with Bader's analysis of the density", "program": "our DFT code", "known_error": "In our tests on over 100 crystals, our DFT code's and VASP's mean charges of an element differed by 0.01 e in the median, and by about 0.3 e at most, in perchlorates, where our DFT code's match a calculation with all the electrons."}, "notes": ["A Bader charge is not an oxidation state: in a salt it's usually smaller, and in an alloy it also counts how the atoms share the space.", "Our own script averages the atoms' charges, and gives any maximum of the density on a bond between two like atoms of a non-metal or metalloid to those atoms.", "The values leave out spin–orbit coupling.", "The remaining notes are on the crystal's structure and ground state.", "In an intermetallic compound, boride, carbide or silicide of a transition metal, the gap in r²SCAN can be too wide as well as too narrow."], "values": {"mean_charges_e": {"Cs": 0.79, "Au": -0.77, "Br": -0.83}, "mean_basin_volumes_Å3": {"Cs": 36.7, "Au": 43.0, "Br": 41.8}}, "structure": {"cell": {"a": 4.289, "c": 12.927}, "sites": [["Cs", "1a", 0, 0, 0], ["Cs", "2g", 0, 0, 0.3334], ["Au", "2h", 0.5, 0.5, 0.1635], ["Br", "1d", 0.5, 0.5, 0.5]], "relaxed_in": "r²SCAN", "starting_structure": "a calculated one from the Alexandria database"}, "ground_state": {"method": "r²SCAN", "program": "our DFT code", "energy_above_hull_meV_per_atom": 8, "magnetic_order": "none"}, "run_times": {"this_property": ["Our DFT code, r²SCAN single point with Bader charges (6 atoms, 144 k-points): 16 s on 4 vCPUs (Intel Xeon)."]}}